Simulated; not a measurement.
{"formula": "Mn3Al5", "space_group": "I4/mmm", "property": "vacancy", "of": {"defect": "Mn vacancy", "site": ["Mn", "2a", 0, 0, 0], "charge": 0}, "method": {"name": "r²SCAN supercell, relaxed in a fixed cell", "program": "dft", "known_error": "In 25 pure metals the vacancy's energy was 0.3 eV from the measured one on average and up to 1.1 eV off; no alloy or metallic compound was checked, and of magnetic compounds only two oxides, whose O vacancies were 0.3 and 0.9 eV too high."}, "notes": ["It is in a ferrimagnetic supercell of 72 atoms that repeats every 11.1 Å.", "In the compound the chemical potential of Mn is at most its element's, and wherever it is lower, the vacancy costs less by as much.", "An element's sites are numbered in the order in which the structure lists them.", "The remaining notes are on the crystal's structure and ground state.", "A non-collinear magnetic order, of which none was calculated, may be lower.", "r²SCAN can give a metal moments that are too large, or that the real one lacks, and can choose the wrong order.", "r²SCAN's large moments on Mn made several metals' volumes over 5% too large in our tests."], "caution": "The crystal's structure or ground state is in some doubt; see the notes after the results.", "values": {"formation_energy_with_its_atom_put_in_its_element_eV": 1.44, "the_same_with_no_atom_moved_eV": 1.5, "element_as": "antiferromagnetic δ-Mn (space group Im-3m, lower in r²SCAN than its usual form)", "change_of_net_moment_muB": 3.4}, "structure": {"cell": {"a": 3.879, "c": 14.979}, "sites": [["Mn", "2a", 0, 0, 0], ["Mn", "4e", 0, 0, 0.2495], ["Al", "2b", 0, 0, 0.5], ["Al", "8g", 0, 0.5, 0.1312]], "relaxed_in": "r²SCAN", "starting_structure": "a calculated one from the Alexandria database"}, "ground_state": {"method": "r²SCAN", "program": "dft", "energy_above_hull_meV_per_atom": 0, "magnetic_order": "ferrimagnetic"}, "notes_on_the_results": {"notes": ["Of the sites that DFT relaxed, the cheapest is Mn1.", "Relaxing moves the nearest atoms: 12 Al by 0.02 Å outwards on average.", "A learned potential (PET-OMat) gave DFT its first guesses, and found no other low minimum by pushing the atoms around this vacancy. Also relaxed: Mn2, 0.04 eV higher (its largest move is Al's 0.07 Å).", "The remaining notes are on the crystal's structure and ground state.", "Against the structure on which the magnetic orders were first compared, the lowest one's relaxation strains the crystal by up to 2.1% and shifts atoms by up to 0.06 Å."]}, "run_times": {"this_property": ["The learned potential PET-OMat, relaxations of a supercell with a vacancy (71 atoms, 2 defect positions): 40 s on 16 vCPUs (AMD EPYC).", "r²SCAN relaxation in a fixed cell, 3 runs (16 k-points, spin-polarised): from 58 s to 2.0 min (both of those: 71 atoms, 4 steps) on 4 vCPUs (Intel Xeon), summing to 4.8 min.", "r²SCAN single point, 4 runs (spin-polarised): from 5 s (8 atoms, 144 k-points) to 3.5 min (8 atoms, 1,296 k-points) on 4 vCPUs, summing to 6.2 min.", "r²SCAN single point, 2 runs (71 atoms, 144 k-points, spin-polarised): 6 to 8 s each on one H100 GPU.", "Together these used 55 vCPU-minutes and 14 s of an H100.", "Its runs, timed or not, include those on the perfect crystal, but not any shared ones behind its element's energy."]}}